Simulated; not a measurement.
{"formula": "IrAs3", "space_group": "Im-3", "property": "doping limits", "method": {"name": "r²SCAN supercells of the charged native defects, at one k-point, corrected for their size, and set against HSE06's band edges", "program": "VASP 6.6.1, with our DFT code for the band edges and the permittivity, and pydefect 0.10.1 for the correction", "known_error": "Where two crystals' limits differed by 0.75 eV or more, the one with the lower value had reached the higher measured carrier density in 26 of 26 p-type pairs, mostly against three oxides, and 36 of 47 n-type ones, and in wide gaps the limits can be too hopeful by 0.7 eV or more."}, "notes": ["A limit is the Fermi level at which the first of these native defects costs nothing, and says nothing of whether a dopant dissolves or is shallow."], "caution": "The crystal's structure or ground state is in some doubt; see the notes after the results.", "structure": {"cell": {"a": 8.514}, "sites": [["Ir", "8c", 0.25, 0.25, 0.25], ["As", "24g", 0, 0.1451, 0.3479]], "relaxed_in": "r²SCAN", "starting_structure": "a measured one from the Crystallography Open Database"}, "values": {"host_band_gap_eV": 0.75, "p_type_limit_above_valence_band_eV": -1.51, "n_type_limit_below_conduction_band_eV": -0.26, "growth_for_these_limits": "the best for each doping"}, "ground_state": {"method": "r²SCAN", "program": "our DFT code", "energy_above_hull_meV_per_atom": 0, "magnetic_order": "none"}, "notes_on_the_results": {"notes": ["The limits are from vacancies of Ir and As; the vacancy of a whole As₄ group; interstitial Ir and As; the antisites Ir on As and As on Ir. Net charges are in brackets, with any spin. The elements' usual charges are no guide here, so each is taken with its electrons paired at growing charges of both signs, up to one that is too great for it, and beyond 4 only as far as its ions' full charges lead. Unpaired electrons are tried where one of those states has a level for them. A listed state needn't be the defect's stable one anywhere in the gap, and at a high charge may include carriers that the host traps beside it. A defect that rebuilds its bonds in a way that wasn't calculated may cost less, which would make a limit too hopeful. No group was calculated as an interstitial. The supercell has 64 atoms, and its images lie 12.0 Å apart. There, at one mean-value k-point, away from Γ, VASP relaxed 89 defect structures with PBEsol, and then, with r²SCAN, each defect's best at each charge that it held. A relaxation stops, often at its first step in the second functional, once it is predicted to gain under 4 meV more in the first or 8 meV in the second, and that gain is counted. One that runs out of steps may have up to 50 meV left. The size correction (after Kumagai and Oba) uses a static permittivity of 18.9, from our DFT code's perturbation theory with r²SCAN. That functional gives this crystal a direct gap of only 0.39 eV, so the permittivity is a rough one, from a coarse k-mesh that avoids the points of high symmetry.", "Aligned by the mean electrostatic potential, HSE06's valence-band top lies 0.13 eV below r²SCAN's, and its conduction-band bottom 0.25 eV above r²SCAN's, whose gap is 0.37 eV with the supercell's settings. These values leave out spin–orbit coupling, which widens the ground state's gap by 0.03 eV. The chemical potentials are bounded by the crystal's competing phases, calculated in our DFT code with r²SCAN at 0 K. Any lower form of its own formula is ignored.", "p-type limit: −1.51 eV, counted from the valence-band top into the gap, and so inside the band. Only with the Fermi level there would interstitial As (3+) cost nothing. This is in the growth that favours p-type doping most, with chemical potentials, counted from the elements at 0 K, of −1.04 eV for Ir and −0.31 eV for As, in equilibrium with solid IrAs₂ from the Materials Project.", "In that growth, with the Fermi level at the valence-band top, the formation energies, in the order in which the donors would pin it, are 4.53 eV for interstitial As (3+), 7.06 eV for As on Ir (4+), 5.68 eV for As on Ir (3+, spin 1/2), 6.15 eV for interstitial Ir (3+), 6.42 eV for the As vacancy (3+), 4.44 eV for As on Ir (2+), 7.44 eV for the Ir vacancy (3+), 5.16 eV for the As vacancy (2+, spin 1/2), 5.41 eV for interstitial Ir (2+, spin 1/2), 3.03 eV for interstitial As (+), 6.19 eV for the Ir vacancy (2+, spin 1/2), 3.80 eV for As on Ir (+, spin 1/2), 4.03 eV for the As vacancy (+), 4.98 eV for interstitial Ir (+) and 5.11 eV for the Ir vacancy (+). Where a defect costs more at a greater charge, by these energies it never takes that charge with the Fermi level in the gap. Interstitial As (3+) has 2 As at 2.38 to 2.61 Å and 2 Ir at 2.65 Å.", "n-type limit: −0.26 eV, counted from the conduction-band bottom into the gap, and so inside the band. Only with the Fermi level there would interstitial As (3−) cost nothing. By HSE06's edges that is too near the edge to tell whether n-type doping is hindered. This is in the same growth.", "In that growth, with the Fermi level at the conduction-band bottom, the formation energies, in the order in which the acceptors would pin it, are 0.78 eV for interstitial As (3−), 1.57 eV for the Ir vacancy (3−), 2.26 eV for the As vacancy (4−, spin 1/2), 1.28 eV for interstitial As (2−, spin 1/2), 2.11 eV for the As vacancy (3−, spin 1), 4.14 eV for Ir on As (5−, spin 1/2), 3.49 eV for Ir on As (4−), 2.71 eV for interstitial Ir (3−), 3.01 eV for Ir on As (3−, spin 1/2), 2.15 eV for the Ir vacancy (2−, spin 1/2), 2.16 eV for the As vacancy (2−, spin 1/2), 5.81 eV for the As₄ vacancy (5−, spin 1/2), 2.73 eV for Ir on As (2−), 6.01 eV for the As₄ vacancy (4−), 3.38 eV for interstitial Ir (2−, spin 1/2), 1.87 eV for interstitial As (−), 6.41 eV for the As₄ vacancy (3−, spin 1/2), 2.73 eV for the As vacancy (−, spin 1), 2.88 eV for Ir on As (−, spin 1/2), 2.98 eV for the Ir vacancy (−), 6.95 eV for the As₄ vacancy (2−), 4.12 eV for interstitial Ir (−, spin 1) and 7.77 eV for the As₄ vacancy (−, spin 1/2). Where a defect costs more at a greater charge, by these energies it never takes that charge with the Fermi level in the gap. Interstitial As (3−) has 12 As at 3.12 to 3.18 Å and 8 Ir at 3.70 to 3.73 Å.", "The As₄ vacancy (2+), the As₄ vacancy (+), interstitial As (2+), Ir on As (2+) and Ir on As (+) are left out, since each doesn't hold that charge here, and takes electrons from the valence band or from distant atoms. As on Ir (2−) and As on Ir (−) are left out, since each doesn't hold that charge here, and gives electrons to the conduction band or to distant atoms. Whether a defect holds a charge was tested only in PBEsol or r²SCAN, so a state that is left out might be held with the Fermi level between r²SCAN's band edge and HSE06's. Both limits lie beyond r²SCAN's own band edges, so such a state could pin the Fermi level sooner. A hole or an electron in a wide orbital that is made of a band's own states is taken to move with that band's edge from r²SCAN to HSE06. The formation energies above include that change, which is 0.53 eV for the Ir vacancy (+), 0.80 eV for the Ir vacancy (3+), 0.67 eV for the Ir vacancy (2+, spin 1/2), 0.27 eV for the As vacancy (3+), 0.13 eV for the As vacancy (2+, spin 1/2), 0.27 eV for As on Ir (4+), 0.13 eV for As on Ir (3+, spin 1/2), 0.25 eV for the As vacancy (3−, spin 1), 0.51 eV for the As vacancy (4−, spin 1/2), 0.51 eV for Ir on As (2−), 1.01 eV for Ir on As (4−), 0.25 eV for Ir on As (−, spin 1/2), 0.76 eV for Ir on As (3−, spin 1/2) and 1.27 eV for Ir on As (5−, spin 1/2). Far inside a band, a charge state that wasn't calculated can form first. So may one that the defect doesn't hold at the band's edge. Such a limit can therefore be too hopeful, by up to about 1 eV.", "The remaining notes are on the crystal's structure and ground state.", "In r²SCAN, a gap as narrow as this crystal's is often half the real one, or less."]}, "run_times": {"this_property": ["Our DFT code, r²SCAN single point (16 atoms, 3×3×3 k-mesh): 6 s on 4 vCPUs (AMD EPYC).", "Our DFT code, HSE06 single point (16 atoms, 4×4×4 k-mesh): 39 s on 16 vCPUs (AMD EPYC).", "Our DFT code, r²SCAN single point with band energies (16 atoms, 4×4×4 k-mesh, bands at 4 k-points): 13 s on 4 vCPUs (AMD EPYC).", "Our DFT code, r²SCAN DFPT permittivity and Born charges with their ground state (16 atoms, 3×3×3 k-mesh): 4.1 min on 16 vCPUs (AMD EPYC).", "Our DFT code, r²SCAN DFPT Γ-point phonons with their ground state (16 atoms, 3×3×3 k-mesh): 8.6 min on 16 vCPUs (AMD EPYC).", "pydefect, finite-size charge corrections, 142 runs: 1 to 3 s each on 4 vCPUs, summing to 5.0 min.", "Its runs, timed or not, include those on the perfect crystal, and any on an element, but not those behind its hull of competing phases."]}}